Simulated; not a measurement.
{"formula": "SrGaAsO", "space_group": "P6_3mc", "property": "large polarons", "method": {"name": "r²SCAN, by Fröhlich's model and Feynman's solution of it, from the band masses, the Born charges and the vibrations at Γ", "program": "dft", "known_error": "In our tests on six simple semiconductors and halides, the electrons' coupling lay within 20% of the value that follows from measurements in five (listed by Devreese, arXiv:cond-mat/0004497) and was half of it in CuCl (whose measured phonon we took from memory), and holes, edges of d or f bands and compounds of Pb, Bi or Po weren't tested."}, "notes": ["Spin–orbit coupling is left out. Where an edge is made of the levels of As, other than s levels, it can change that carrier's mass severalfold, and the other values change with the mass.", "Masses are in electron masses, at the polar phonons' energy from each band edge, and α is the Fröhlich coupling. The model leaves out short-range forces, which can trap a carrier whatever its α.", "The remaining notes are on the crystal's structure and ground state.", "The gap in r²SCAN is typically 20 to 30% too narrow, by our tests."], "values": {"electron_frohlich_coupling": 0.537, "electron_polaron_binding_meV": 21, "electron_polaron_mass_m_e": 0.15, "hole_frohlich_coupling": 0.951, "hole_polaron_binding_meV": 37, "hole_polaron_mass_m_e": 0.65, "mean_longitudinal_polar_phonon_meV": 38}, "structure": {"cell": {"a": 4.024, "c": 11.828}, "sites": [["Sr", "2b", "1/3", "2/3", 0], ["Ga", "2a", 0, 0, 0.2206], ["As", "2b", "1/3", "2/3", 0.2951], ["O", "2a", 0, 0, 0.0636]], "relaxed_in": "r²SCAN", "starting_structure": "a calculated one from the Alexandria database"}, "ground_state": {"method": "r²SCAN", "program": "dft", "energy_above_hull_meV_per_atom": 0, "magnetic_order": "none"}, "notes_on_the_results": {"notes": ["ε∞ is 7.01 and ε₀ is 12.3, and 1/ε∞ − 1/ε₀, as a mean over directions, is 0.0643. The longitudinal polar modes that screen most lie between 19 and 76 meV. One mean stands for them only roughly.", "Electrons, at Γ: the conductivity mass is 0.13, and α uses ⟨√m⟩² = 0.16. Summed over the polar modes, α is 0.54, and with a mean phonon of 38 meV the length √(ħ/2mω) is 25.4 Å. The polaron is bound by 20.6 meV, and its mass is 0.15. With the band's anisotropy, the coupling adds to the polaron's mass, to first order, as α = 0.62 would in a round band. By direction and band, the masses run from about 0.090 to 0.89 or more, so one mass stands for them only roughly.", "Holes, at Γ: the conductivity mass is 0.53, and α uses ⟨√m⟩² = 0.50, over 2 bands. Summed over the polar modes, α is 0.95, and with a mean phonon of 38 meV the length √(ħ/2mω) is 14.2 Å. The polaron is bound by 36.6 meV, and its mass is 0.65. With the band's anisotropy, the coupling adds to the polaron's mass, to first order, as α = 1.11 would in a round band. By direction and band, the masses run from about 0.086 to 3.0 or more, so one mass stands for them only roughly.", "Each band within 0.12 eV of an edge is calculated out to 0.4 Å⁻¹ from it, and interpolated smoothly between the calculated directions. The conductivity mass is from the carriers' mean squared speed in those bands, by Boltzmann's weights. Their kT is set to two fifths of the phonons' energy, so that a parabolic band's current would be carried at that energy.", "For the coupling and the range of masses, a band is taken as a parabola in each direction, which understates α and the polaron's mass where it flattens further out. Where it doesn't reach the phonons' energy, the parabola is fitted where it comes nearest to that, and is rough. In the coupling, a split-off band counts by its Boltzmann factor at 300 K, or is left out if it's over 0.04 eV away and flat in some direction. A polaron's mass is the conductivity mass times the factor that Feynman's whole solution gives for the ellipsoid that best fits its band."]}, "run_times": {"this_property": ["r²SCAN DFPT Γ-point phonons, permittivity and Born charges with their ground state (8 atoms, 147 k-points, 845-point k-mesh for the density and further k-points of its own for the field's response): 85 s on 16 vCPUs (AMD EPYC).", "r²SCAN single point with band energies (8 atoms, 72 k-points, bands at 42 k-points): 15 s on 4 vCPUs (AMD EPYC).", "r²SCAN single point with band energies (8 atoms, 72 k-points, bands at 169 k-points): 23 s on 4 vCPUs (Intel Xeon).", "Together these used 25 vCPU-minutes."]}}